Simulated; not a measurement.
{"formula": "Ca2Au7In", "space_group": "P-4m2", "property": "orbital make-up of the electronic states", "method": {"name": "r²SCAN, with Löwdin's projections of the states", "program": "our DFT code", "known_error": "In our tests on 61 crystals, our DFT code and VASP agreed within 0.05 eV on a centre and 1 point on a share nine times in ten, but another choice of orbitals often changes a share by 10 to 60% of itself, and typically moves a centre by 0.1 eV, or by 0.3 for an early metal's d and 0.7 for a metal's p."}, "notes": ["Our DFT code projects the states on free atoms' orbitals, made orthogonal by Löwdin's method, and our own script averages over energy, so counts and shares are approximate.", "A shell's centre is the mean energy of the middle 80% of its filled states, over all its element's atoms, and its marks are the means around their 10% and 90% points. Its count includes its share of the bonds, so a formally empty shell has one too.", "Energies are from the Fermi level, and states are counted down to −12 eV, or −17 for In 5s and In 5p. A shell may have gaps between its marks, so its centre is a mean and needn't be a level. Weight in a distant band can pull a mark far out, and the centre too.", "Densities of states are of both spins, and are converged to about 5%, except beside narrow peaks and in dips. Those at the Fermi level are averaged over about 0.1 eV, so beside a steep edge they take in its tail.", "The empty d shell of Ca is projected on for the shares, and not for the counts.", "The d shell of Ca is wide enough to take in part of the neighbours' states, so its weight at the Fermi level can be too high.", "These states are calculated without spin–orbit coupling, which would split Au 5d and In 5p."], "caution": "Some of these results are doubtful; see the notes after them.", "structure": {"cell": {"a": 4.025, "c": 13.376}, "sites": [["Ca", "2g", 0, 0.5, 0.241], ["Au", "1a", 0, 0, 0], ["Au", "1b", 0.5, 0.5, 0], ["Au", "1c", 0.5, 0.5, 0.5], ["Au", "2g", 0, 0.5, 0.6521], ["Au", "2g", 0, 0.5, 0.8514], ["In", "1d", 0, 0, 0.5]], "relaxed_in": "r²SCAN", "starting_structure": "a calculated one from the Alexandria database"}, "values": {"filled_shells": {"Au 5d": {"electrons_per_atom": 9.8, "centre_eV": -4.53, "lower_mark_eV": -6.0, "upper_mark_eV": -2.8}, "In 5s": {"electrons_per_atom": 1.4, "centre_eV": -5.62, "lower_mark_eV": -8.7, "upper_mark_eV": -0.9}, "In 5p": {"electrons_per_atom": 2.4, "centre_eV": -3.57, "lower_mark_eV": -6.9, "upper_mark_eV": -0.3}}, "states_at_the_fermi_level_per_eV_per_atom": 0.31, "mean_states_per_eV_per_atom_in_ranges_from_the_fermi_level": {"−1.5 to 0 eV": 0.27, "−0.3 to 0 eV": 0.36, "0 to 0.3 eV": 0.33, "0 to 1.5 eV": 0.37}, "shares_at_the_fermi_level_percent": {"Ca 3d": 17, "In 5p": 16, "Au 5d": 15, "In 5s": 3, "the rest": 49}, "states_at_the_fermi_level_per_eV_per_atom_of_its_element": {"Ca 3d": 0.26, "Au 5d": 0.066, "In 5s": 0.11, "In 5p": 0.49}}, "ground_state": {"method": "r²SCAN", "program": "our DFT code", "energy_above_hull_meV_per_atom": 52, "magnetic_order": "none"}, "notes_on_the_results": {"notes": ["Within 1.5 eV of the Fermi level the density of states, per eV and atom and averaged over about 0.1 eV, is highest (0.44) at −0.40 eV. Within 1.5 eV of the Fermi level it is lowest (0.12) at −0.80 eV.", "The rest of the states lies in shells that aren't named, such as most elements' outer s, or in no orbital, as between the atoms. At the Fermi level it is so large that the named shells are a poor description. Most metals' empty p shells aren't projected on, so their neighbours' counts and shares take in part of that weight."]}, "run_times": {"this_property": ["Our DFT code, r²SCAN single point with density of states, 2 runs (10 atoms, 243 k-points, 1,280-point k-mesh for the density of states): 19 to 31 s each on 16 vCPUs (AMD EPYC).", "Of these, the runs added for the analysis of the shells (methods run: r²SCAN) used 8.3 vCPU-minutes.", "Of these, the runs added for the analysis of the Fermi level (methods run: r²SCAN) used 5.1 vCPU-minutes.", "A calculation may also rest on runs that weren't added for it."]}}